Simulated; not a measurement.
{"formula": "Nb2Au3", "space_group": "I4/mmm", "property": "relaxed structure and formation energy", "method": {"name": "r²SCAN", "program": "our DFT code", "known_error": "On alloys and other crystals with few anions or none in our tests, it missed measured formation enthalpies by 0.05 eV per atom and volumes by 1.5% on average. Its competing phases and elements may have used one too. Put on one zero, their energies agreed within 0.13 meV per atom in nine of ten, but about one magnetic run in fifty ended in another state."}, "notes": ["A learned potential took the relaxation's first steps, and DFT finished it. No distortion of lower symmetry was looked for, except any that an order of spins or orbitals brings, so the crystal may be unstable against one.", "The values with spin–orbit coupling rest on a further run, with no atom moved. All the others leave it out. In our tests on six compounds, our DFT code and VASP differed by 0.01 eV per atom on average in the coupling's effect on the formation energy.", "The hull is built from a list of measured and predicted phases of these elements, in the same method. Most of those were relaxed by a learned potential and then loosely by DFT, which in a few left the potential's cell as it was.", "In our tests the cohesive energies of 22 transition metals missed by 0.4 eV per atom on average, and a compound carries its elements' errors in proportion.", "The states at the Fermi level are averaged over about 0.1 eV.", "A label such as Au1 counts that element's sites, in the structure's order.", "The formation energy is relative to bcc Nb and fcc Au.", "Our list of phases has no other structure of this formula, so none was compared."], "structure": {"cell": {"a": 2.909, "c": 20.624}, "sites": [["Nb", "4e", 0, 0, 0.3998], ["Au", "2a", 0, 0, 0], ["Au", "4e", 0, 0, 0.1974]], "relaxed_in": "r²SCAN", "before_relaxation": {"source": "a calculated one from the Alexandria database", "space_group": "I4/mmm", "cell": {"a": 2.934, "c": 20.784}, "sites": [["Nb", "4e", 0, 0, 0.4001], ["Au", "2a", 0, 0, 0], ["Au", "4e", 0, 0, 0.197]]}}, "values": {"formation_energy_eV_per_atom": -0.14, "energy_above_hull_meV_per_atom": 35, "cohesive_energy_eV_per_atom": 4.77, "band_gap_eV": 0.0, "states_at_fermi_level_per_eV_per_atom": 0.66, "unenhanced_sommerfeld_coefficient_mJ_per_K2_per_mol_of_atoms": 1.56, "density_g_per_cm3": 14.78, "volume_Å3_per_atom": 17.45, "magnetic_order": "none", "formation_energy_with_spin_orbit_eV_per_atom": -0.173, "band_gap_with_spin_orbit_eV": 0.0, "states_at_fermi_level_with_spin_orbit_per_eV_per_atom": 0.63, "dimensions_of_bonding": 3, "is_polar": false, "nearest_neighbours_Å": {"Nb–Au": 2.87, "Au–Au": 2.91}, "neighbours": {"Nb": "8 Au (4 at 2.87 and 4 at 2.92 Å) and 4 Nb at 2.91 Å [cuboctahedron]", "Au1": "4 Au at 2.91 Å and 8 Nb at 2.92 Å [cuboctahedron]", "Au2": "4 Nb at 2.87 Å and 8 Au (4 at 2.91 and 4 at 2.99 Å) [cuboctahedron]"}, "lowest_mixture_of_other_formulas": [{"formula": "NbAu2", "space_group": "P6/mmm", "share_of_atoms": 0.75, "formation_energy_eV_per_atom": -0.168, "structure_is_from": "the Materials Project"}, {"formula": "Nb3Au2", "space_group": "I4/mmm", "share_of_atoms": 0.25, "formation_energy_eV_per_atom": -0.193, "structure_is_from": "the Materials Project"}], "energy_above_that_mixture_meV_per_atom": 35}, "notes_on_the_results": {"notes": ["The relaxed crystal is itself among the listed phases, one from Alexandria.", "No lower state came from starting with parallel or opposed spins."]}, "run_times": {"relaxation_and_ground_state": ["The learned potential PET-MAD, first guess at the structure, which DFT may not use (5 atoms): 10 s on 4 vCPUs (AMD EPYC).", "Our DFT code, r²SCAN single point, 11 runs: from 5 s (5 atoms, 392 k-points, light settings) to 20 s (10 atoms, 200 k-points, spin-polarised, light settings) on 4 vCPUs (AMD EPYC), summing to 1.9 min.", "Our DFT code, r²SCAN single point (10 atoms, 196 k-points, spin-polarised, light settings): 9 s on 16 vCPUs (AMD EPYC).", "Our DFT code, r²SCAN relaxation (5 atoms, 484 k-points, 5 steps): 15 s on 4 vCPUs (AMD EPYC).", "Our DFT code, r²SCAN relaxation (5 atoms, 1,152 k-points, 6 steps): 8 s on 16 vCPUs (AMD EPYC).", "Our DFT code, r²SCAN single point with band energies (5 atoms, 484 k-points, bands at 218 k-points): 14 s on 4 vCPUs (AMD EPYC).", "Our DFT code, r²SCAN single point with density of states (5 atoms, 200 k-points, 1,600-point k-mesh for the density of states): 9 s on 4 vCPUs (AMD EPYC).", "Our DFT code, r²SCAN+SOC single point with density of states (5 atoms, 200 k-points, 1,600-point k-mesh for the density of states): 9 s on 16 vCPUs (AMD EPYC).", "Together these used 18 vCPU-minutes."]}}